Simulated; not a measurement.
{"formula": "Y5NiPb3", "space_group": "P6_3/mcm", "property": "orbital make-up of the electronic states", "method": {"name": "r²SCAN, with Löwdin's projections of the states", "program": "our DFT code", "known_error": "In our tests on 61 crystals, our DFT code and VASP agreed within 0.05 eV on a centre and 1 point on a share nine times in ten, but another choice of orbitals often changes a share by 10 to 60% of itself, and typically moves a centre by 0.1 eV, or by 0.3 for an early metal's d and 0.7 for a metal's p."}, "notes": ["Our DFT code projects the states on free atoms' orbitals, made orthogonal by Löwdin's method, and our own script averages over energy, so counts and shares are approximate.", "A shell's centre is the mean energy of the middle 80% of its filled states, over all its element's atoms, and its marks are the means around their 10% and 90% points. Its count includes its share of the bonds, so a formally empty shell has one too.", "Energies are from the Fermi level, and states are counted down to −12 eV, or −17 for Y 4d, Pb 6s and Pb 6p. A shell may have gaps between its marks, so its centre is a mean and needn't be a level. Weight in a distant band can pull a mark far out, and the centre too.", "Densities of states are of both spins, and are converged to about 5%, except beside narrow peaks and in dips. Those at the Fermi level are averaged over about 0.1 eV, so beside a steep edge they take in its tail.", "The rest of the states lies in shells that aren't named, such as most elements' outer s, or in no orbital, as between the atoms. Most metals' empty p shells aren't projected on, so their neighbours' counts and shares take in part of that weight.", "The d shell of Y is wide enough to take in part of the neighbours' states, so its weight in the filled states and at the Fermi level can be too high.", "These states are calculated without spin–orbit coupling, which would split Pb 6p."], "structure": {"cell": {"a": 9.118, "c": 6.756}, "sites": [["Y", "4d", "1/3", "2/3", 0], ["Y", "6g", 0.2377, 0, 0.25], ["Ni", "2b", 0, 0, 0], ["Pb", "6g", 0.6002, 0, 0.25]], "relaxed_in": "r²SCAN", "starting_structure": "a calculated one from the Materials Cloud three-dimensional crystals database, as copied in the data set Massive Atomic Diversity"}, "values": {"filled_shells": {"Y 4d": {"electrons_per_atom": 2.0, "centre_eV": -1.94, "lower_mark_eV": -5.7, "upper_mark_eV": -0.4}, "Ni 3d": {"electrons_per_atom": 8.9, "centre_eV": -2.0, "lower_mark_eV": -2.5, "upper_mark_eV": -1.1}, "Pb 6s": {"electrons_per_atom": 1.5, "centre_eV": -8.92, "lower_mark_eV": -9.5, "upper_mark_eV": -7.2}, "Pb 6p": {"electrons_per_atom": 3.2, "centre_eV": -2.16, "lower_mark_eV": -3.7, "upper_mark_eV": -0.8}}, "states_at_the_fermi_level_per_eV_per_atom": 0.74, "mean_states_per_eV_per_atom_in_ranges_from_the_fermi_level": {"−1.5 to 0 eV": 0.59, "−0.3 to 0 eV": 0.38, "0 to 0.3 eV": 0.86, "0 to 1.5 eV": 0.8}, "shares_at_the_fermi_level_percent": {"Y 4d": 76, "Pb 6p": 9, "Ni 3d": 6, "Pb 6s": 1, "the rest": 8}, "states_at_the_fermi_level_per_eV_per_atom_of_its_element": {"Y 4d": 1.02, "Ni 3d": 0.41, "Pb 6s": 0.015, "Pb 6p": 0.19}}, "ground_state": {"method": "r²SCAN", "program": "our DFT code", "energy_above_hull_meV_per_atom": 20, "magnetic_order": "none"}, "notes_on_the_results": {"notes": ["Within 1.5 eV of the Fermi level the density of states, per eV and atom and averaged over about 0.1 eV, is highest (1.02) at +0.65 eV. It stays above half of that from −0.08 to +1.33 eV. Within 1.5 eV of the Fermi level it is lowest (0.24) at −0.25 eV."]}, "run_times": {"this_property": ["Our DFT code, r²SCAN single point with density of states (18 atoms, 150 k-points, 810-point k-mesh for the density of states): 38 s on 16 vCPUs (AMD EPYC)."]}}